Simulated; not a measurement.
{"formula": "LaGdO2", "space_group": "R-3m", "property": "electric field gradients and quadrupole couplings", "method": {"name": "r²SCAN", "program": "dft", "known_error": "In our tests on 74 crystals, none a known magnet or with a U, 83 quadrupole couplings lay typically 10% from the measured ones, but small ones can be far off, and in four salts with nearly degenerate d orbitals Fe's Mössbauer splittings were mostly 1.6 to 3 times too large."}, "notes": ["The gradients are for atoms at rest. Vzz is the tensor's principal value of largest size. A coupling is the size of eQVzz/h, for the isotope's tabulated quadrupole moment Q (Stone, IAEA, INDC(NDS)-0833, 2021).", "Spin–orbit coupling is left out, which can move the gradients at and beside Gd. In our tests it moved some heavy elements' by next to nothing, and Bi's in Bi₂Se₃ by over half.", "The gradient at Gd is less sure than the known error says: in our tests on three metals, Gd's was 0.4 to 1.6 times the measured one.", "The gradients are those of the magnetic state, whose order, uneven filling of the orbitals or slight distortion can give a site a gradient or an asymmetry that the structure's symmetry forbids. Where it makes a site's atoms differ, the largest is given. An NQR line leaves out the hyperfine field of that order, which would split it.", "The remaining notes are on the crystal's structure and ground state.", "Without a U, r²SCAN can turn an insulating oxide or halide with moments into a metal.", "r²SCAN can choose the wrong magnetic order in a metal."], "caution": "Some of these results are doubtful; see the notes after them.", "values": {"sites": {"La": {"Vzz_1e21_V_per_m2": -8.24, "asymmetry": 0.0, "Vzz_axis": "along c", "isotope": "139La", "quadrupole_coupling_size_MHz": 41.0, "highest_NQR_line_MHz": 8.8}, "Gd": {"Vzz_1e21_V_per_m2": 8.84, "asymmetry": 0.02, "isotope": "155Gd", "quadrupole_coupling_size_MHz": 271, "highest_NQR_line_MHz": 136}, "O": {"Vzz_1e21_V_per_m2": -0.25, "asymmetry": 0.03, "isotope": "17O", "quadrupole_coupling_size_MHz": 0.152, "highest_NQR_line_MHz": 0.045}}}, "structure": {"cell": {"a": 3.508, "c": 17.949}, "sites": [["La", "3a", 0, 0, 0], ["Gd", "3b", 0, 0, 0.5], ["O", "6c", 0, 0, 0.2347]], "relaxed_in": "r²SCAN", "starting_structure": "a calculated one from the Alexandria database"}, "ground_state": {"method": "r²SCAN", "program": "dft", "energy_above_hull_meV_per_atom": 32, "magnetic_order": "antiferromagnetic"}, "notes_on_the_results": {"notes": ["At Gd and O, a coarser mesh of k-points may change the gradient by up to a quarter, or by 0.04 × 10²¹ V/m² where it is small."]}, "run_times": {"this_property": ["r²SCAN single point with electric field gradients, 2 runs (8 atoms, spin-polarised): 59 s (1,458 k-points) and 2.1 min (3,024 k-points) on 16 vCPUs (AMD EPYC)."]}}